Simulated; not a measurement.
{"formula": "RbCaSnCl5", "space_group": "C2/c", "property": "Bader charges", "method": {"name": "r²SCAN+rVV10, with Bader's analysis of the density", "program": "our DFT code", "known_error": "In our tests on over 100 crystals, our DFT code's and VASP's mean charges of an element differed by 0.01 e in the median, and by about 0.3 e at most, in perchlorates, where our DFT code's match a calculation with all the electrons."}, "notes": ["Sites are numbered by element in the order of the structure's list, and are given only where an element's atoms differ by 0.05 e or more.", "A Bader charge is not an oxidation state: in a salt it's usually smaller, and in an alloy it also counts how the atoms share the space.", "Our own script averages the atoms' charges, and gives any maximum of the density on a bond between two like atoms of a non-metal or metalloid to those atoms.", "The values leave out spin–orbit coupling.", "The remaining notes are on the crystal's structure and ground state.", "The gap of a halide in r²SCAN+rVV10 is typically 25 to 35% too narrow, by our tests."], "structure": {"cell": {"a": 9.984, "b": 11.312, "c": 10.066, "beta": 114.13}, "sites": [["Rb", "4e", 0, 0.0841, 0.25], ["Ca", "4c", 0.25, 0.25, 0], ["Sn", "4e", 0, 0.5002, 0.25], ["Cl", "4e", 0, 0.7894, 0.25], ["Cl", "8f", 0.0391, 0.3353, 0.0878], ["Cl", "8f", 0.2033, 0.0263, 0.0724]], "relaxed_in": "r²SCAN+rVV10", "starting_structure": "a calculated one from the Alexandria database"}, "values": {"mean_charges_e": {"Rb": 0.88, "Ca": 1.61, "Sn": 1.32, "Cl": -0.76}, "charges_of_unlike_sites_e": {"Cl1": -0.81, "Cl2": -0.73, "Cl3": -0.77}, "mean_basin_volumes_Å3": {"Rb": 27.9, "Ca": 13.4, "Sn": 24.1, "Cl": 34.9}}, "ground_state": {"method": "r²SCAN+rVV10", "program": "our DFT code", "energy_above_hull_meV_per_atom": 80, "magnetic_order": "none"}, "notes_on_the_results": {"notes": ["The basins leave out 7% of the cell, where the density is under 0.001 electrons per bohr³."]}, "run_times": {"this_property": ["Our DFT code, r²SCAN+rVV10 single point with Bader charges (16 atoms, 96 k-points): 8 s on 16 vCPUs (AMD EPYC)."]}}